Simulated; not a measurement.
{"formula": "La2VN3", "space_group": "C2/c", "property": "electric field gradients and quadrupole couplings", "method": {"name": "r²SCAN", "program": "dft", "known_error": "In our tests on 74 crystals, 83 quadrupole couplings of various elements lay typically 10% from the measured ones, and within 25% four times in five, though small ones can be far off."}, "notes": ["The gradients are for atoms at rest. Vzz is the tensor's principal value of largest size. A coupling is the size of eQVzz/h, for the isotope's tabulated quadrupole moment Q (Stone, IAEA, INDC(NDS)-0833, 2021). A site's number counts its element's sites in the structure's order."], "caution": "Some of these results are doubtful; see the notes after them.", "structure": {"cell": {"a": 5.434, "b": 11.089, "c": 12.153, "beta": 93.9}, "sites": [["La", "8f", 0.2247, 0.1992, 0.3504], ["La", "8f", 0.2363, 0.1101, 0.9257], ["V", "8f", 0.2116, 0.4997, 0.3266], ["N", "4e", 0, 0.3743, 0.25], ["N", "4e", 0, 0.9979, 0.25], ["N", "8f", 0.1991, 0.3361, 0.8702], ["N", "8f", 0.2422, 0.09, 0.5462]], "relaxed_in": "r²SCAN", "starting_structure": "a guess, made by putting other elements into another crystal's structure, and relaxing or resizing it with learned potentials"}, "values": {"sites": {"La1": {"Vzz_1e21_V_per_m2": 7.75, "asymmetry": 0.98, "isotope": "139La", "quadrupole_coupling_size_MHz": 38.6, "highest_NQR_line_MHz": 7.42}, "La2": {"Vzz_1e21_V_per_m2": -12.7, "asymmetry": 0.25, "isotope": "139La", "quadrupole_coupling_size_MHz": 63.0, "highest_NQR_line_MHz": 13.4}, "V": {"Vzz_1e21_V_per_m2": -4.17, "asymmetry": 0.58, "Vzz_axis": "at 59° to its shortest bond (to N)", "isotope": "51V", "quadrupole_coupling_size_MHz": 5.24, "highest_NQR_line_MHz": 1.08}, "N1": {"Vzz_1e21_V_per_m2": -1.18, "asymmetry": 0.66, "isotope": "14N", "quadrupole_coupling_size_MHz": 0.582, "highest_NQR_line_MHz": 0.532}, "N2": {"Vzz_1e21_V_per_m2": -1.97, "asymmetry": 0.21, "isotope": "14N", "quadrupole_coupling_size_MHz": 0.976, "highest_NQR_line_MHz": 0.782}, "N3": {"Vzz_1e21_V_per_m2": -1.82, "asymmetry": 0.8, "isotope": "14N", "quadrupole_coupling_size_MHz": 0.9, "highest_NQR_line_MHz": 0.856}, "N4": {"Vzz_1e21_V_per_m2": -1.54, "asymmetry": 0.86, "isotope": "14N", "quadrupole_coupling_size_MHz": 0.76, "highest_NQR_line_MHz": 0.734}}}, "ground_state": {"method": "r²SCAN", "program": "dft", "energy_above_hull_meV_per_atom": 0, "magnetic_order": "none"}, "notes_on_the_results": {"notes": ["By Löwdin's projections, V's d orbitals hold 3.61 electrons, and dxy + dx²−y² − (dxz + dyz)/2 − dz² is +0.04, with z along the axis of Vzz. These counts move charge from anions to cations, so they compare only between sites with like neighbours, and to about 0.03 electron. A positive imbalance makes Vzz more positive, but uneven p orbitals, which aren't counted, often outweigh it.", "At La1, La2, N1, N2, N3 and N4, a coarser mesh of k-points may change the gradient by up to a quarter, or by 0.04 × 10²¹ V/m² where it is small.", "Where the asymmetry is near 1, Vzz's sign and axis say little.", "The remaining notes are on the crystal's structure and ground state.", "Learned potentials relaxed some other structures of this formula and put them higher, and DFT didn't calculate them, so one may still be lower."]}, "run_times": {"this_property": ["r²SCAN single point with electric field gradients, 2 runs (24 atoms): 23 s (240 k-points) and 43 s (576 k-points) on 16 vCPUs (AMD EPYC).", "r²SCAN single point (24 atoms, 240 k-points): 34 s on 16 vCPUs (AMD EPYC).", "Together these used 27 vCPU-minutes."]}}